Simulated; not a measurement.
{"formula": "SrRh3", "space_group": "R-3m", "property": "Bader charges", "method": {"name": "r²SCAN, with Bader's analysis of the density", "program": "our DFT code", "known_error": "In our tests on over 100 crystals, our DFT code's and VASP's mean charges of an element differed by 0.01 e in the median, and by about 0.3 e at most, in perchlorates, where our DFT code's match a calculation with all the electrons."}, "notes": ["Sites are numbered by element in the order of the structure's list, and are given only where an element's atoms differ by 0.05 e or more.", "A Bader charge is not an oxidation state: in a salt it's usually smaller, and in an alloy it also counts how the atoms share the space.", "Our own script averages the atoms' charges, and gives any maximum of the density on a bond between two like atoms of a non-metal or metalloid to those atoms.", "Electrons between the atoms, as in an electride, count as an atom's unless the density has a maximum there."], "structure": {"cell": {"a": 5.381, "c": 26.221}, "sites": [["Sr", "3a", 0, 0, 0], ["Sr", "6c", 0, 0, 0.1403], ["Rh", "3b", 0, 0, 0.5], ["Rh", "6c", 0, 0, 0.3312], ["Rh", "18h", 0.1628, 0.8372, 0.4128]], "relaxed_in": "r²SCAN", "starting_structure": "a calculated one from the Alexandria database"}, "values": {"mean_charges_e": {"Sr": 1.32, "Rh": -0.44}, "charges_of_unlike_sites_e": {"Sr1": 1.37, "Sr2": 1.3, "Rh1": -0.65, "Rh2": -0.22, "Rh3": -0.48}, "mean_basin_volumes_Å3": {"Sr": 16.8, "Rh": 18.8}}, "ground_state": {"method": "r²SCAN", "program": "our DFT code", "energy_above_hull_meV_per_atom": 31, "magnetic_order": "none"}, "run_times": {"this_property": ["Our DFT code, r²SCAN single point with Bader charges (12 atoms, 500 k-points): 60 s on 4 vCPUs (Intel Xeon)."]}}